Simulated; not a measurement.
{"step": "SiH2I* → SiH2* + I*", "face": "δ-Ni₂Si(100)", "about": "Part of a network of reactions for the thermal atomic layer deposition of Ni2Si on itself. The slab was cut from the crystal at rev-vdW-DF2's lattice (a = 5.016, b = 3.715, c = 7.040 Å), and is 6.9 Å thick, with its lowest 44% of atoms held and Ni outermost. In rev-vdW-DF2 it had the lowest surface energy, by only 1 to 3%, of 57 endings of 9 low-index faces that aren't polar, each in its smallest cell, at chemical potentials midway between those of the film's equilibria with its two neighbouring solids. In rev-vdW-DF2's tests of this slab with Cl, CO and an adatom, a finer k-mesh than the energies' moved an energy of adsorption by up to 0.007 eV (0.5%), a wider cell (where the site was the same) by 0.009 eV (0.7%), and more held layers by 0.07 eV (5.0%), where the percentages are of those energies' mean size. The film is taken to be this form of the crystal, though it may grow in another, or be amorphous.", "method": "Plane-wave PAW DFT in our DFT code. rev-vdW-DF2 made the structures and vibrations, from starts that learned potentials proposed, and r²SCAN+rVV10, optB88-vdW and RPBE are single points on those structures. optB88-vdW is close kin to rev-vdW-DF2, so their agreement shows little, and RPBE has no dispersion, so it binds large fragments too weakly. A star marks what is adsorbed. Each fragment is alone in its cell on a clean face, where a film that grows is crowded and rough. Energies are electronic, with no zero-point energy unless they say so. The slab is Ni48Si24, with its lowest 32 atoms held, in a cell of 1.05 nm² by 22.5 Å, with a dipole correction. Its k-mesh is 2×2 shifted for structures and 3×3 for energies, which are extrapolated from a Gaussian smearing of 0.2 eV. Each energy had a search for lower electronic states. rev-vdW-DF2's also tested for a magnet, and the other methods have spin only where it found one. Wavenumbers are with the slab held still, so by the reduced mass the stretch of a bond to one of its atoms is too low, by up to about half where that atom is much the lighter. Reactants and products are each at their lowest found, and apart, from runs that aren't among those timed here. Atoms count as bonded within 1.22 times the sum of their covalent radii plus 0.1 Å, and hollows of different stacking aren't told apart.", "search": "The learned potential PET-MAD began 18 scans and 40 guesses with the bonds half made, and refined the lowest, which it also tried at 24 other places. Another learned potential climbed from 32 copies of the lowest tops. DFT tried 3 of the lowest paths, and a lower one may exist. Moves between sites and conformers are taken to be faster than the step. One calculator jumped between all these structures, which is the likely cause of any warning on its trajectory's energy.", "known_errors": ["Against 15 barriers of small molecules on Ru, Rh, Ir and NiAl, derived from measurements (three are those of functionals that match molecular beams, one of them RPBE), the mean absolute error was 0.41 eV (46% of the mean size) in rev-vdW-DF2, 0.50 (55%) in r²SCAN+rVV10, 0.35 (39%) in optB88-vdW and 0.16 (18%) in RPBE. On average rev-vdW-DF2 put the 7 from the gas 0.56 eV (77%) too low, the 5 splittings on the surface 0.29 eV (31%) too low and the 3 recombinations 0.28 eV (22%) too high. In rev-vdW-DF2, 29 differences between them of over 0.2 eV (0.87 on average) were 58% off, and 86% had the right sign. So rev-vdW-DF2 missed our pass mark (0.2 eV and 25%, with differences under 50% off and 85% right in sign). RPBE met it. Trends between faces are barely tested. No measured case had a halogen, a precursor or a large ligand, or was on Mo or a silicide.", "A random 162 steps were searched again on PET-MAD alone, about three times as hard and from another seed. In rev-vdW-DF2 its top was over 0.1 eV lower (about 14% of a typical barrier) in 24, and that much higher in 11. Only 10 of the lower ones were converged saddles that lead to the products, and those were at most 0.5 eV lower.", "As a test of the program alone, VASP made r²SCAN+rVV10 single points on the same structures for 1099 steps of smaller fragments without spin. Its barriers differed from our DFT code's by a mean 0.004 eV (0.6% of their mean size), and by at most 0.03."], "outcome": "The top is a saddle that was converged on DFT's forces, with a negative curvature along its mode. DFT relaxations from its two sides gave the structures before and after it. Those could stop at 0.05 eV/Å, so either may be a shelf and no true minimum.", "top_above_the_reactants_eV": {"rev-vdW-DF2": 0.41, "r²SCAN+rVV10": 0.53, "optB88-vdW": 0.34, "RPBE": 0.44, "range": "0.19 eV, 44% of their mean size (0.19 eV without RPBE)"}, "reaction_energy_eV": {"rev-vdW-DF2": -0.23, "r²SCAN+rVV10": -0.22, "optB88-vdW": -0.23, "RPBE": -0.16, "range": "0.07 eV, 33% of their mean size (0.01 eV without RPBE)", "signs": "agree"}, "rates": {"about": "By transition-state theory, at kT/h over the highest in free energy of the top and the two sides, with no tunnelling, diffusion or count of equivalent paths. Where two fragments meet, a constant is per site, and is to be multiplied by both coverages. The adsorbate's atoms vibrate harmonically on a rigid slab, with imaginary modes and those under 50 cm⁻¹ raised to that, which understates the entropy of what is loosely bound.", "°C": [200, 300, 400], "forward": {"rev-vdW-DF2_zero_point_change_to_the_top_eV": -0.04, "rev-vdW-DF2_prefactor_over_the_top_at_300_°C_per_s": "5.7e+12", "log10_rate_constant_per_s": {"rev-vdW-DF2": [8.7, 9.5, 10.0], "r²SCAN+rVV10": [7.5, 8.4, 9.1], "optB88-vdW": [9.5, 10.1, 10.5], "RPBE": [8.4, 9.2, 9.8], "range": [2.0, 1.7, 1.4], "range_without_RPBE": [2.0, 1.7, 1.4]}}, "backward": {"rev-vdW-DF2_zero_point_change_to_the_top_eV": -0.02, "rev-vdW-DF2_prefactor_over_the_top_at_300_°C_per_s": "5.5e+12", "log10_rate_constant_per_s": {"rev-vdW-DF2": [6.0, 7.2, 8.1], "r²SCAN+rVV10": [4.9, 6.3, 7.3], "optB88-vdW": [6.8, 7.8, 8.6], "RPBE": [6.5, 7.6, 8.4], "range": [1.9, 1.5, 1.3], "range_without_RPBE": [1.9, 1.5, 1.3]}}}, "in_rev-vdW-DF2": {"apart": {"SiH2I*": "Si to 3 Ni; H to 1 Ni; I to 1 Ni", "I*": "I to 2 Ni", "SiH2*": "Si to 3 Ni and 2 Si; H to 1 Ni"}, "along_the_path": {"before": {"eV_against_the_top_on_the_structures_mesh": -0.31, "parting_Si1–I4_Å": 2.7, "bonded": "Si to 2 Ni; H to 1 Ni; I to 2 Ni"}, "top": {"eV_against_the_top_on_the_structures_mesh": 0.0, "parting_Si1–I4_Å": 3.85, "bonded": "Si to 2 Ni and 1 Si; H to 1 Ni; I to 2 Ni"}, "after": {"eV_against_the_top_on_the_structures_mesh": -0.28, "parting_Si1–I4_Å": 5.76, "bonded": "Si to 2 Ni and 1 Si; H to 1 Ni; I to 2 Ni"}}, "at_the_top": {"bonds_to_the_slab_Å": {"Si1–Ni(s)": [2.17, 2.21], "Si1–Si(s)": [2.66], "H3–Ni(s)": [1.63], "I4–Ni(s)": [2.57, 2.6]}, "own_bonds_Å": {"Si1–H2": 1.5, "Si1–H3": 1.67}, "bader_charge_e": -0.0, "bader_charges_e": {"Si1": 1.38, "H2": -0.61, "H3": -0.5, "I4": -0.27}, "work_function_eV": {"clean": 4.95, "with_it": 4.88}, "d_band_centre_of_the_bonded_atoms_when_clean_eV": -1.48, "largest_move_of_a_slab_atom_Å": 0.31, "wavenumbers_cm-1": "54i 48 62 121 217 321 370 393 571 1147 1540 2116", "structure_Å": "Si1 0.00 0.00 1.39; H2 -0.23 0.70 2.70; H3 -0.77 -1.45 1.68; I4 2.76 -2.60 2.02; Si(s) -1.40 0.75 -0.74; Ni(s) 0.88 0.39 -0.56; Ni(s) -0.91 -1.51 0.06; Ni(s) 3.54 -2.15 -0.42; Ni(s) 1.79 -3.96 0.07"}}, "doubts": ["Some of these results are doubtful; see the notes after them."], "notes_on_the_results": {"doubts": ["SiH2I* has a pose 0.11 eV lower in rev-vdW-DF2 that counts as broken, though its Si–I distance is only 3.35 Å, so its energy depends on where a bond is taken to end."]}, "run_times": ["a search for a fragment's poses with the learned potential PET-MAD (76 atoms): 509 s on 16 vCPUs (Intel Xeon).", "a search for a step's saddles with the learned potential PET-MAD (76 atoms): 496 s on 16 vCPUs (AMD EPYC).", "rev-vdW-DF2 search for a saddle and its ends in our DFT code, with the learned potential PET-MAD choosing the steps, 3 runs (76 atoms): 216 to 466 s each on 16 vCPUs (AMD EPYC).", "rev-vdW-DF2 relaxation of a slab in our DFT code (72 atoms): 23 s on 16 vCPUs (AMD EPYC).", "rev-vdW-DF2 single point on a slab in our DFT code, with a search for lower electronic states, 3 runs (72 to 76 atoms): 21 to 465 s each on 16 vCPUs (AMD EPYC, Intel Xeon).", "r²SCAN+rVV10 single point on a slab in our DFT code, with a search for lower electronic states, 2 runs (72 to 76 atoms): 89 to 429 s each on 16 vCPUs (AMD EPYC, Intel Xeon).", "optB88-vdW single point on a slab in our DFT code, with a search for lower electronic states, 2 runs (72 to 76 atoms): 32 to 42 s each on 16 vCPUs (AMD EPYC).", "RPBE single point on a slab in our DFT code, with a search for lower electronic states, 2 runs (72 to 76 atoms): 26 to 31 s each on 16 vCPUs (AMD EPYC).", "searches for saddles and their ends with a learned potential, and not DFT (76 atoms): 19 s on one shared H100.", "rev-vdW-DF2 force constants of an adsorbate by finite differences in our DFT code (76 atoms): 245 s on 16 vCPUs (AMD EPYC)."]}